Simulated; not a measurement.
{"formula": "CsTlSiF6", "space_group": "P312", "property": "orbital make-up of the electronic states", "method": {"name": "r²SCAN, with Löwdin's projections of the states", "program": "our DFT code", "known_error": "In our tests on 61 crystals, our DFT code and VASP agreed within 0.05 eV on a centre and 1 point on a share nine times in ten, but another choice of orbitals often changes a share by 10 to 60% of itself, and typically moves a centre by 0.1 eV, or by 0.3 for an early metal's d and 0.7 for a metal's p."}, "notes": ["Our DFT code projects the states on free atoms' orbitals, made orthogonal by Löwdin's method, and our own script averages over energy, so counts and shares are approximate.", "A shell's centre is the mean energy of the middle 80% of its filled states, over all its element's atoms, and its marks are the means around their 10% and 90% points. Its count includes its share of the bonds, so a formally empty shell has one too.", "What a shell has below the lowest energy that is counted, as in the 2s bands of N, O and F, is left out, so its count can be short.", "Energies are from the valence-band top, and states are counted down to −12 eV, or −17 for Cs 5p and Tl 6s. A shell may have gaps between its marks, so its centre is a mean and needn't be a level. Weight in a distant band can pull a mark far out, and the centre too.", "The shares of the highest filled and the lowest empty state are means over any states that are degenerate with them. Those within 0.3 eV can differ, since a flatter band nearby can outweigh that state.", "The rest of the states lies in shells that aren't named, such as most elements' outer s, or in no orbital, as between the atoms. Most metals' empty p shells aren't projected on, so their neighbours' counts and shares take in part of that weight.", "The empty d shell of Cs isn't projected on, so the other atoms' shares take in part of that weight.", "These states are calculated without spin–orbit coupling, which would split Cs 5p and Tl 6p.", "The remaining notes are on the crystal's structure and ground state.", "Without spin–orbit coupling, the gap in r²SCAN of a halide of Tl or Pb is typically about 10% too narrow.", "With spin–orbit coupling a gap in r²SCAN is usually too narrow, so it needn't be nearer the real one than the gap without."], "structure": {"cell": {"a": 6.299, "c": 5.408}, "sites": [["Cs", "1a", 0, 0, 0], ["Tl", "1d", "1/3", "2/3", 0.5], ["Si", "1f", "2/3", "1/3", 0.5], ["F", "6l", 0.4452, 0.1134, 0.6812]], "relaxed_in": "r²SCAN", "starting_structure": "a calculated one from the Alexandria database"}, "values": {"filled_shells": {"Cs 5p": {"electrons_per_atom": 6.0, "centre_eV": -5.52, "lower_mark_eV": -5.8, "upper_mark_eV": -4.4}, "Tl 6s": {"electrons_per_atom": 1.9, "centre_eV": -1.57, "lower_mark_eV": -4.3, "upper_mark_eV": -0.1}, "Tl 6p": {"electrons_per_atom": 0.3, "centre_eV": -3.2, "lower_mark_eV": -5.6, "upper_mark_eV": -1.8}, "Si 3p": {"electrons_per_atom": 0.6, "centre_eV": -4.74, "lower_mark_eV": -5.2, "upper_mark_eV": -4.2}, "F 2p": {"electrons_per_atom": 5.7, "centre_eV": -2.77, "lower_mark_eV": -5.2, "upper_mark_eV": -1.2}}, "shares_within_0.3_eV_of_the_valence_band_top_percent": {"Tl 6s": 54, "F 2p": 42, "the rest": 3}, "shares_within_0.3_eV_of_the_conduction_band_bottom_percent": {"Tl 6p": 83, "F 2p": 4, "the rest": 12}, "shares_of_the_highest_filled_state_percent": {"Tl 6s": 56, "F 2p": 43, "the rest": 1}, "shares_of_the_lowest_empty_state_percent": {"Tl 6p": 76, "F 2p": 5, "Si 3p": 1, "the rest": 19}}, "ground_state": {"method": "r²SCAN", "program": "our DFT code", "energy_above_hull_meV_per_atom": 65, "magnetic_order": "none"}, "notes_on_the_results": {"notes": ["The highest energy at which Cs 5p holds most of the states is −5.24 eV, and the next band begins 0.30 eV above that."]}, "run_times": {"this_property": ["Our DFT code, r²SCAN single point with density of states (9 atoms, 5×5×5 k-mesh, 10×10×10 k-mesh for the density of states): 16 s on 16 vCPUs (Intel Xeon)."]}}